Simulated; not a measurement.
{"formula": "Pt3Ag", "space_group": "Pm-3m", "property": "dilute substitutional solute", "of": {"solute": "Cu"}, "method": {"name": "r²SCAN supercell, relaxed in a fixed cell and corrected for its strain", "program": "dft", "known_error": "In pure non-magnetic metals, plain r²SCAN missed 22 measured heats of solution by 0.13 eV on average and up to 0.5, 32 changes of volume by 0.6 Å³ and up to 3.8, with transition metals' the worst, and 18 bindings with a vacancy by 0.07 eV and up to 0.2, and all three heats at saturation were 0.3 to 0.7 eV too high; no compound was checked."}, "notes": ["One atom of Cu took the place of one of Ag or Pt in a supercell of 48 atoms that repeats every 9.7 Å, and the atoms were relaxed in the fixed cell. Each of two unlike sites was calculated.", "The values leave out spin–orbit coupling.", "The remaining notes are on the crystal's structure and ground state.", "A real form can lie above another if it is made at high pressure or temperature. DFT can also misrank two forms, as r²SCAN puts rutile above anatase, and hcp Co above bcc."], "caution": "The crystal's structure or ground state is in some doubt; see the notes after the results.", "values": {"replaces": "Ag", "heat_of_solution_from_its_element_eV": -0.64, "chemical_potential_of_the_replaced_atom_for_that_heat_from_its_element_eV": -0.16, "heat_of_solution_at_saturation_eV": 0.02, "change_of_volume_Å3_per_solute_atom": -4.6}, "structure": {"cell": {"a": 3.968}, "sites": [["Pt", "3c", 0, 0.5, 0.5], ["Ag", "1a", 0, 0, 0]], "relaxed_in": "r²SCAN", "starting_structure": "a calculated one from the Materials Project"}, "ground_state": {"method": "r²SCAN", "program": "dft", "energy_above_hull_meV_per_atom": 44, "magnetic_order": "none"}, "notes_on_the_results": {"notes": ["Its heat of solution on Ag is −0.64 eV, counted from fcc Cu (space group Fm-3m), so dissolving it gives off heat. By these energies the host lies above a mixture of other phases, and so can't grow in equilibrium. The conditions that those would set stand in for its growth, with a chemical potential, counted from the element at 0 K, of −0.16 eV for Ag. The heat would be −0.03 eV on Pt. At saturation the heat on Ag is 0.02 eV, with chemical potentials, counted from the elements at 0 K, of −0.66 eV for Cu and −0.16 eV for Ag, in equilibrium with elemental Pt, solid PtAg from the Materials Project and solid Pt₇Cu from the Materials Project. With little or no cost even then, it may dissolve far beyond the dilute limit, or form a compound that isn't listed. The host lies 44 meV per atom above its competing phases of other formulas, and is taken as level with them for the chemical potentials, which is a convention: setting them by the host and some of those phases could move a heat by many times that much.", "With the Cu on Ag, relaxing moves the nearest atoms: 12 Pt by 0.05 Å inwards. The Cu stays on the site, and as nearest neighbours has 12 Pt at 2.76 Å. By the cell's stress and the host's bulk modulus, each atom of Cu would shrink the crystal by 4.6 Å³, or 29% of a mean atom's volume. For the fixed cell's strain, 0.01 eV has been taken off its energy there. The Cu has next to no moment.", "On Pt the Cu would change the volume by −2.6 Å³, and has 4 Ag at 2.74 Å and 8 Pt at 2.80 Å.", "No site between the atoms was calculated. Each cell was relaxed again after the Cu had been pushed 0.3 Å off its place, so that no symmetry could hold it. That gained no more than 0.02 eV. A lower form may still have been missed. Zero-point motion and the entropy of vibrations are left out.", "The remaining notes are on the crystal's structure and ground state.", "Another structure of this formula, one from Alexandria in space group R-3m, lies 16 meV per atom below the crystal."]}, "run_times": {"this_property": ["Choice of a supercell: 3 s on 16 vCPUs (AMD EPYC).", "r²SCAN single point (4 atoms, 2,304 k-points): 14 s on 4 vCPUs (AMD EPYC 9R45).", "r²SCAN single point, 2 runs (4 atoms, 2,304 k-points): 33 to 37 s each on 4 vCPUs (Intel Xeon).", "r²SCAN single point, 4 runs (48 atoms): from 44 s (3×3×3 k-mesh, spin-polarised) to 3.2 min (192 k-points) on 16 vCPUs (Intel Xeon), summing to 7.2 min.", "r²SCAN relaxation in a fixed cell, 6 runs (48 atoms, 3×3×3 k-mesh): from 14 s (3 steps) to 99 s (5 steps) on 16 vCPUs, summing to 5.7 min.", "Together these used 3.5 vCPU-hours.", "Its runs, timed or not, include those on the perfect crystal, but not any shared ones behind its elements' energies and its competing phases."]}}